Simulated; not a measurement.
{"formula": "Ti6MnRh5", "space_group": "Cmmm", "property": "plasma frequency and Fermi velocity", "method": {"name": "r²SCAN", "program": "The DFT code and BoltzTraP2 26.3.1", "known_error": "In our tests on 28 metals, its plasma frequencies missed the measured ones by 13% in the median and were mostly too high, most of all in the magnets Fe and FeSn, at 1.7 and 2.6 times the measured."}, "notes": ["BoltzTraP2 interpolated the bands from 3860 irreducible k-points. The sums over the Fermi surface are at 300 K, without spin–orbit coupling. The plasma frequency is Drude's, unscreened. All electrons are taken to have one mean free path λ, which isn't calculated. Correlations that make electrons heavier are left out.", "These are the figures of the magnetic order that is given, and can change much with that order."], "caution": "The crystal's structure or ground state is in some doubt; see the notes after the results.", "structure": {"cell": {"a": 4.257, "b": 12.779, "c": 6.368}, "sites": [["Ti", "4k", 0, 0, 0.2396], ["Ti", "8n", 0, 0.3371, 0.2461], ["Mn", "2b", 0.5, 0, 0], ["Rh", "2c", 0.5, 0, 0.5], ["Rh", "4i", 0, 0.1679, 0], ["Rh", "4j", 0, 0.1668, 0.5]], "relaxed_in": "r²SCAN", "starting_structure": "a calculated one from the Alexandria database"}, "values": {"plasma_frequency_eV": 4.27, "rms_fermi_velocity_1e5_m_per_s": 3.16, "resistivity_times_mean_free_path_1e-16_ohm_m2": 9.34, "lowest_plasma_frequency_eV": 3.46, "highest_plasma_frequency_eV": 5.47, "resistivity_times_mean_free_path_along_best_axis_1e-16_ohm_m2": 5.91, "resistivity_times_mean_free_path_along_worst_axis_1e-16_ohm_m2": 13.7, "spin_polarisation_of_current_percent": 13}, "ground_state": {"method": "r²SCAN", "program": "dft", "energy_above_hull_meV_per_atom": 38, "magnetic_order": "ferromagnetic", "kind_of_order_is_decided_in_this_method": false}, "notes_on_the_results": {"notes": ["The plasma frequency is 5.47 eV along c, 3.59 along a and 3.46 along b, with a root mean square of 4.27.", "The resistivity times λ is 5.91 × 10⁻¹⁶ Ω m² along c, 12.6 along a and 13.7 along b, with a harmonic mean of 9.34.", "The mean plasma frequency is 3.21 eV for the majority spin and 2.82 eV for the minority spin, which add in squares. In these sums the two spins have 0.54 and 0.47 states per eV and atom, with root-mean-square velocities of 3.25 and 3.05 × 10⁵ m/s. With one relaxation time, the current's spin polarisation is 13%, in favour of the majority spin.", "The remaining notes are on the crystal's structure and ground state.", "The magnetic order is undecided, since the lowest states are too close to rank with confidence. DFT often gives a metal weak moments that the real one lacks, so this one's may not be real."]}, "run_times": {"this_property": ["r²SCAN single point with band energies, 21 runs (12 atoms, 480 k-points, spin-polarised): from 28 s (bands at 88 k-points) to 63 s (bands at 357 k-points) on 16 vCPUs, summing to 16 min.", "BoltzTraP2, band interpolation and Boltzmann transport, 4 runs (12 atoms): from 8 s (21 bands, 88 irreducible k-points) to 26 s (24 bands, 1,428 irreducible k-points) on 4 vCPUs (AMD EPYC), summing to 53 s.", "BoltzTraP2, band interpolation and Boltzmann transport (12 atoms, 24 bands, 3,860 irreducible k-points): 66 s on 32 vCPUs (Intel Xeon).", "Together these used 4.8 vCPU-hours."]}}